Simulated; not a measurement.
{"formula": "Cu2MnSnS4", "space_group": "I-42m", "property": "phonon spectrum", "method": {"name": "harmonic phonons by finite displacements in r²SCAN", "program": "The DFT code for the forces and phonopy 4.13 for the interpolation, with our own scripts for the force constants and sums", "known_error": "In our tests of r²SCAN on magnetic insulators, mostly with a U, the highest optical frequency at Γ, without any longitudinal shift, was typically 1% from the measured one and at worst 35% (17 crystals), and the entropy, which lacks the spins' part, up to 22% too low (4)."}, "notes": ["The force constants are from frozen waves at 6 distinct wavevectors, on a superlattice that is at least 10 Å across.", "Its magnetic state has less symmetry than its space group, as has any distortion that comes with it, which can split modes, and where it makes two kinds of one named point, the softer is listed.", "The sums over the modes are given whether or not the crystal survives to each temperature, and leave out anharmonicity, thermal expansion and the spins' part.", "An instability between the calculated wavevectors could be missed, as could a weak one to a uniform strain.", "The Debye temperature is that of a Debye spectrum with the same mean frequency, and can lie far from the usual one, which rests on the sound waves.", "The dispersion's lines are in the reciprocal axes of the conventional cell, and run from Γ up to the wave that doubles the primitive cell. A point with * is interpolated, which is least sure for the lowest branches, and can make a real mode imaginary. The moments make some equivalent directions unlike. Each line is only one of those, and its indices don't say which. Without the LO–TO splitting, its longitudinal modes may be too low at ζ = 0, and any interpolated point is less sure.", "Wavevectors q are in the reciprocal axes of the conventional cell.", "The values leave out spin–orbit coupling.", "The remaining notes are on the crystal's structure and ground state.", "r²SCAN can choose the wrong magnetic order, or give one to a crystal that really has none."], "caution": "Some of these results are doubtful; see the notes after them.", "structure": {"cell": {"a": 5.485, "c": 10.806}, "sites": [["Cu", "4d", 0, 0.5, 0.25], ["Mn", "2a", 0, 0, 0], ["Sn", "2b", 0, 0, 0.5], ["S", "8i", 0.2482, 0.2482, 0.1349]], "relaxed_in": "r²SCAN", "starting_structure": "a calculated one from the Materials Project"}, "values": {"has_imaginary_modes": false, "highest_frequency_cm-1": 351, "optical_frequencies_at_gamma_cm-1": [72, 72, 76, 97, 97, 97, 145, 161, 161, 234, 234, 274, 279, 286, 288, 288, 289, 311, 330, 330, 341], "frequencies_at_zone_boundary_cm-1": {"q = (1/2, 1/2, 0)": [54, 56, 58, 60, 62, 73, 84, 93, 138, 145, 153, 154, 238, 244, 269, 270, 279, 283, 293, 294, 320, 327, 328, 351], "q = (1/2, 0, 1/2)": [54, 68, 70, 76, 81, 85, 93, 102, 122, 139, 147, 148, 251, 256, 263, 268, 273, 285, 288, 295, 312, 333, 344, 349], "q = (0, 0, 1)": [57, 57, 66, 68, 68, 82, 87, 87, 112, 128, 164, 164, 242, 242, 260, 265, 285, 286, 293, 302, 316, 329, 329, 351]}, "dispersion_cm-1": {"(ζ, 0, 0)": {"ζ = 0": [0, 0, 0, 72, 72, 76, 97, 97, 97, 145, 161, 161, 234, 234, 274, 279, 286, 288, 289, 289, 311, 330, 330, 341], "ζ = 1/4*": [37, 47, 65, 75, 75, 82, 87, 94, 104, 146, 154, 156, 241, 245, 269, 271, 282, 286, 291, 296, 308, 331, 338, 342], "ζ = 1/2*": [60, 68, 69, 72, 85, 87, 89, 102, 120, 142, 143, 151, 255, 256, 258, 266, 276, 286, 288, 295, 313, 333, 343, 348], "ζ = 3/4*": [62, 67, 67, 73, 77, 81, 90, 93, 119, 130, 155, 159, 245, 247, 263, 266, 279, 287, 287, 299, 315, 331, 342, 347], "ζ = 1": [57, 57, 66, 68, 68, 82, 87, 87, 112, 128, 164, 164, 242, 242, 260, 265, 285, 286, 293, 302, 316, 329, 329, 351]}, "(ζ, ζ, 0)": {"ζ = 0": [0, 0, 0, 72, 72, 76, 97, 97, 97, 145, 161, 161, 234, 234, 274, 279, 286, 288, 289, 289, 311, 330, 330, 341], "ζ = 1/8*": [26, 29, 52, 72, 75, 78, 89, 95, 102, 145, 156, 160, 236, 241, 270, 276, 281, 287, 291, 293, 310, 330, 335, 341], "ζ = 1/4*": [43, 56, 70, 74, 75, 86, 86, 89, 108, 148, 149, 157, 240, 257, 259, 273, 275, 284, 294, 298, 312, 330, 338, 344], "ζ = 3/8*": [51, 64, 64, 68, 71, 74, 77, 93, 129, 145, 152, 155, 241, 246, 269, 271, 276, 281, 294, 296, 317, 328, 331, 350], "ζ = 1/2": [54, 56, 58, 60, 62, 73, 84, 93, 138, 145, 153, 154, 238, 244, 269, 270, 279, 283, 293, 294, 320, 327, 328, 351]}, "(0, 0, ζ)": {"ζ = 0": [0, 0, 0, 72, 72, 76, 97, 97, 97, 145, 161, 161, 234, 234, 274, 279, 286, 288, 289, 289, 311, 330, 330, 341], "ζ = 1/4*": [20, 20, 37, 72, 72, 75, 95, 96, 96, 144, 161, 161, 235, 235, 272, 276, 287, 288, 288, 288, 316, 330, 330, 341], "ζ = 1/2*": [38, 38, 70, 71, 72, 72, 91, 92, 92, 142, 162, 162, 238, 238, 268, 269, 287, 287, 290, 292, 321, 329, 329, 343], "ζ = 3/4*": [51, 51, 67, 70, 70, 84, 89, 89, 99, 135, 163, 163, 241, 241, 262, 266, 286, 286, 292, 298, 319, 329, 329, 348], "ζ = 1": [57, 57, 66, 68, 68, 82, 87, 87, 112, 128, 164, 164, 242, 242, 260, 265, 285, 286, 293, 302, 316, 329, 329, 351]}}, "density_of_states": {"bin_width_cm-1": 20, "percent_of_modes": [0, 1, 5, 16, 11, 2, 3, 11, 1, 0, 0, 1, 9, 10, 13, 4, 7, 6]}, "mean_frequency_cm-1": 194, "mean_frequency_by_element_cm-1": {"Cu": 110, "Mn": 159, "Sn": 139, "S": 259}, "debye_temperature_of_the_mean_frequency_K": 372, "widest_gap_cm-1": 70, "branch_groups": [{"branches": 12, "range_cm-1": [0, 164], "kinetic_energy_percent": {"Cu": 45, "Sn": 20, "Mn": 18, "S": 16}}, {"branches": 8, "range_cm-1": [234, 302], "kinetic_energy_percent": {"S": 83}}, {"branches": 4, "range_cm-1": [308, 351], "kinetic_energy_percent": {"S": 85, "Sn": 13}}], "zero_point_energy_meV_per_atom": 36.1, "vibrational_free_energy_meV_per_atom": {"50 K": 35, "100 K": 31, "200 K": 13, "298 K": -16, "600 K": -145, "1000 K": -376}, "vibrational_entropy_J_per_K_mol_atoms": {"50 K": 4.1, "100 K": 11.4, "200 K": 23.6, "298 K": 32.3, "600 K": 48.9, "1000 K": 61.5}, "isochoric_heat_capacity_J_per_K_mol_atoms": {"50 K": 7.3, "100 K": 14.0, "200 K": 20.7, "298 K": 22.8, "600 K": 24.4, "1000 K": 24.7}, "isochoric_specific_heat_at_298_K_J_per_g_K": 0.425, "mean_on_site_force_constant_N_per_m": {"Cu": 58, "Mn": 105, "Sn": 204, "S": 139}, "rms_displacement_along_one_axis_at_298_K_Å": {"Cu": 0.132, "Mn": 0.112, "Sn": 0.095, "S": 0.101}, "rms_displacement_along_one_axis_at_0_K_Å": {"Cu": 0.055, "Mn": 0.051, "Sn": 0.039, "S": 0.052}, "rms_displacement_by_axis_at_298_K_Å": {"Cu": {"c": 0.136, "perpendicular to c": 0.129}, "Mn": {"c": 0.118, "perpendicular to c": 0.109}, "Sn": {"c": 0.094, "perpendicular to c": 0.096}, "S": {"c": 0.099, "perpendicular to c": 0.102}}}, "ground_state": {"method": "r²SCAN", "program": "dft", "energy_above_hull_meV_per_atom": 8, "magnetic_order": "antiferromagnetic"}, "notes_on_the_results": {"notes": ["No Born charges could be had, so the LO–TO splitting is left out near Γ, and the top of each band of modes may be too low. So may the highest frequency, and any gap between the bands may be too wide or not be real.", "The zone's boundary is listed only where a wave doubles the cell. The softest mode there has 77% of its kinetic energy on Cu and 23% on S, and moves the atoms mostly perpendicular to c. Cu moves furthest.", "The forces are those of its calculated antiferromagnetic order at 0 K.", "The remaining notes are on the crystal's structure and ground state.", "Without a U, the gap in r²SCAN of a compound with moments on an open d shell can be several times too narrow."]}, "run_times": {"this_property": ["r²SCAN single point, 114 runs (spin-polarised): from 54 s (16 atoms, 192 k-points) to 5.9 min (32 atoms, 96 k-points) on 16 vCPUs (AMD EPYC), summing to 3.7 h.", "PBEsol+U single point, 4 runs (16 atoms, spin-polarised): from 9 s (30 k-points) to 10 s (24 k-points, light settings) on 4 vCPUs (AMD EPYC), summing to 38 s.", "PBEsol+U single point, 2 runs (16 atoms, spin-polarised): 14 s (120 k-points) and 17 s (160 k-points) on 16 vCPUs (AMD EPYC).", "PBEsol+U search for the lowest filling of the orbitals, 2 runs (16 atoms, spin-polarised, light settings): 11 s (15 k-points) and 16 s (12 k-points) on 4 vCPUs (AMD EPYC).", "PBEsol+U relaxation (16 atoms, 64 k-points, spin-polarised, 5 steps): 17 s on 16 vCPUs (AMD EPYC).", "PBEsol+U single point with band energies, 2 runs (16 atoms, 120 k-points, spin-polarised): 8 s (bands at 5 k-points) and 44 s (bands at 141 k-points) on 16 vCPUs (AMD EPYC).", "phonopy, phonon spectrum and thermal properties from given force constants (8 atoms): 2 s on 4 vCPUs (Intel Xeon).", "phonopy, phonon density of states from given force constants (8 atoms): 2 s on 4 vCPUs (Intel Xeon).", "phonopy, phonon dispersion from given force constants (8 atoms): 1 s on 4 vCPUs (Intel Xeon).", "Together these used 60 vCPU-hours."]}}